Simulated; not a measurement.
{"formula": "FePt3Cu2", "space_group": "Cmmm", "property": "magnetic ground state among collinear orders", "method": {"name": "r²SCAN", "program": "dft", "known_error": "On metals of V to Ni other than oxides and halides in our tests, it told rightly whether a magnet has a net moment or is an antiferromagnet in 82 of 96, made strong magnets' net moments 14% too large on average, and gave moments to 13 of 22 that have no magnetic order. Its competing phases and elements may have used any of our builds. Put on one zero, their energies agreed within 0.13 meV per atom in nine of ten, but about one magnetic run in fifty ended in another state."}, "notes": ["The moments are spins alone, and a site's is that within a sphere whose radius is about 0.4 of its atom's shortest bond.", "A label such as Pt1 counts that element's sites, in the structure's order.", "The values with spin–orbit coupling rest on a further run, with no atom moved and the spins started along c. All the others leave it out.", "r²SCAN puts the magnetic metals Cr, Fe and Co too low in energy beside many of their compounds, so one that has been made can seem unstable, most of all where that element is among its competing phases.", "Plain r²SCAN's moments in the antiferromagnetic metals that we tested were about right where the measured ones are large, but 1 to 2 μB too high where those are about 2 μB or less. Plain r²SCAN also gives moments, small or large, to many metals that have no magnetic order."], "caution": "Some of these results are doubtful; see the notes after them.", "structure": {"cell": {"a": 3.925, "b": 11.812, "c": 7.058}, "sites": [["Fe", "4i", 0, 0.1619, 0], ["Pt", "4k", 0, 0, 0.2523], ["Pt", "8n", 0, 0.3327, 0.2451], ["Cu", "2b", 0.5, 0, 0], ["Cu", "2c", 0.5, 0, 0.5], ["Cu", "4j", 0, 0.1685, 0.5]], "relaxed_in": "r²SCAN", "starting_structure": "a calculated one from the Alexandria database"}, "values": {"magnetic_order": "antiferromagnetic", "kind_of_order_is_decided_in_this_method": true, "net_moment_μB_per_formula_unit": 0.0, "site_moments_μB": {"Fe": [3.47, -3.47], "Pt1": [0.18, -0.18], "Pt2": [0.1, -0.1], "Cu1": [0.05, -0.05]}, "with_spin_orbit": {"sizes_of_spin_moments_μB": {"Fe": 3.45, "Pt": 0.12}}, "without_it_on_the_same_k_points": {"sizes_of_spin_moments_μB": {"Fe": 3.47, "Pt": 0.13}}, "list_of_orders": [{"order": "the ground state's order (spins opposed in all of the Fe–Fe pairs at 2.91 Å, none at 3.80 Å and none at 7.01 Å)", "energy_meV_per_magnetic_atom": -2.2}, {"order": "parallel spins", "energy_meV_per_magnetic_atom": 0}, {"order": "spins opposed in none of the Fe–Fe pairs at 2.91 Å, none at 3.80 Å and half at 7.01 Å", "energy_meV_per_magnetic_atom": 13.3}, {"order": "spins opposed in none of the Fe–Fe pairs at 2.91 Å, none at 3.80 Å and all at 7.01 Å", "energy_meV_per_magnetic_atom": 28}]}, "ground_state": {"method": "r²SCAN", "program": "dft", "energy_above_hull_meV_per_atom": 14}, "notes_on_the_results": {"notes": ["By their coarse meshes of k-points, the list's energies can be several meV off.", "Spins are opposed in all of the Fe–Fe pairs at 2.86 Å and in none at 3.82 Å. The spins form alternating (100) layers, 2.0 Å apart.", "This is the lowest state found from 14 collinear starts. The list's distances and energies, per Fe, are from rougher runs with fewer k-points, on the structure relaxed from parallel spins. With the two compared states relaxed and with the full k-points, this state lies 4.9 meV per Fe below parallel spins. The list leaves out further states, from +49 up."]}}